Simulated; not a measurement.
{"property": "core-level binding energies and their shifts (XPS)", "surface": "hydroxylated α-Al₂O₃(0001), with 15.3 bridging OH per nm²", "species": "What this step leaves on the surface.", "step": "Later ligand exchange, on hydroxylated α-Al₂O₃(0001), with 15.3 bridging OH per nm²: first MoF₆ binds at O–H and loses F as HF; then the grafted group loses F as HF to another O–H; and in this step the grafted group loses F as HF to another O–H", "equation": "O–H* + (O)₂MoF₄* → (O)₃MoF₃* + HF", "notation": "A star marks what is bound to the surface. The atoms before a grafted atom count the surface's hydrogens that its ligands have taken, and it may be bonded to more.", "molecules": ["MoF₆, molybdenum hexafluoride", "HF, hydrogen fluoride"], "structure_from": "r²SCAN+rVV10 in our DFT code relaxed it, after a search with a learned potential. In that functional the step's energy is +0.13 eV, where a negative one is downhill. That doesn't show that the step occurs, and the product may have lower forms.", "series": ["Core levels after a step on several surfaces: first MoF₆ binds at X–H and loses F as HF; then the grafted group loses F as HF to another X–H; and in this step the grafted group loses F as HF to another X–H, changing the surface", "Core levels after a step on hydroxylated α-Al₂O₃(0001), with 15.3 bridging OH per nm²: first MF₆ binds at O–H and loses F as HF; then the grafted group loses F as HF to another O–H; and in this step the grafted group loses F as HF to another O–H, changing the central atom M", "Core levels after a step on hydroxylated α-Al₂O₃(0001), with 15.3 bridging OH per nm²: MoF₆ loses one F after another, the first as it arrives from the gas, changing the number of ligands already lost"], "slab": "The slab was cut from the bulk crystal, with 4 Al–O₃–Al layers, of which the lowest is held. Each outer Al was replaced by three H. Its back is bare and relaxed. Here its cell has 49 Al, 84 O, 18 H, Mo and 3 F in all, on 1.37 nm², which makes 0.73 of the added species per nm².", "definition": "A binding energy is the energy that takes one electron out of that atom's core shell, with the other electrons relaxed and the nuclei held, as in the main line of an X-ray photoelectron spectrum (XPS). It counts from the clean face's vacuum level, with the substrate's own lines held where they are on the clean face, as spectra are aligned in practice. A measured spectrum counts from the sample's Fermi level, and so lies several eV lower, so it's the distances between the lines here, the substrate's included, that compare with one. A shift is this line less the other, so that a positive one is a higher binding energy. Its initial-state part is the change in the depth of the shell's Kohn–Sham level without a hole, and its final-state part is the rest, which is negative where the hole is better screened. Satellites, multiplets and vibrations are left out.", "method": "Plane-wave PAW DFT in VASP 6.6.1, in r²SCAN, HSE06 and PBEsol, all on that one structure, with a cutoff of 450 eV, real-space projectors, Gaussian smearing of 0.05 eV, the Γ point, and the Coulomb kernel cut off across the vacuum. The PAW files are Al_GW, O, H, Mo_sv and F. Each energy is the difference of two self-consistent total energies, with and without the hole (ΔSCF). The hole is spherical and has no spin, and the rest of the core is frozen. The runs have no spin. The electron leaves the slab. Our own classical correction turns the thin slab, with a hole in every cell, into a thick solid with one hole. It treats the hole as a charge in a layered dielectric (after Komsa and Pasquarello, Phys. Rev. Lett. 110, 095505, 2013), whose permittivity is the slab's own answer to a field in r²SCAN. With a hole the bands' fillings are held, with few or no empty bands, so VASP's warnings of too few bands and of their order are expected. The energy is minimised until a step gains under 3 meV, or for at most 16 steps (twice, if those still gain over 30), in PBEsol from the ground state's orbitals, and then in each other functional from the last one's. That aims at the state which grows out of the ground state, though where the hole pulls an empty level down, electrons can drift into it. Charges are Bader's, from critic2, and count the hole's own. They're only a rough guide to a shift, since a hole makes its atom's basin swell, and the border between two atoms of one element moves easily. So a species' gain of Bader electrons overstates what the hole draws from the slab, most of all where its atom is bonded to the surface. A bond here is a distance within about 0.4 Å of the sum of two covalent radii.", "scale": "", "known_errors": "Our lab check was on OH, water and small molecules on oxides, half of them on TiO₂. r²SCAN missed 14 measured shifts between two lines of one element in one sample by 0.30 eV on average, or 11% of their mean size (HSE06 by 0.31 eV and PBEsol by 0.29 eV), and by 1.1 at most, and had the right sign in 14 of the 14 of 0.2 eV or more. It missed 4 distances between lines of unlike elements by 0.34 eV on average, or 0.16% (HSE06 by 0.26 eV and PBEsol by 0.53 eV), and by 0.5 at most. That met our own marks. It had no case like this one, with such a species on this sort of substrate, so these values' errors may be larger. A transition metal's own line in a compound is less sure: r²SCAN missed 6 measured shifts of Ti, Cr, Fe and Co between gases by 0.45 eV on average, or 18% (HSE06 by 0.30 eV). The scale of Mo and Al is set in a metallic crystal, and carries over to other materials less well. On such scales r²SCAN's binding energies of gases were off from measurements by -0.1 to +0.1 eV for Sn, -1.2 to -0.3 eV for Ti, -1.1 to -0.3 eV for Cr, +0.3 to +0.4 eV for Fe and +0.2 to +0.9 eV for Co (at most 0.3%), and no other element was tested. A distance between such a line and another element's has that error too, and shifts between like compounds should be surer. On the molecules by which we chose the PAW files, r²SCAN's shifts differed on average from those of all-electron PySCF, whose whole core relaxes, by 0.17 eV for Mo (3%; 4 molecules; 0.04 eV in the final-state part alone), 0.03 eV for F (3%; 8 molecules; 0.01 eV in the final-state part alone), 0.03 eV for O (2%; 8 molecules; 0.05 eV in the final-state part alone) and 0.15 eV for Al (6%; 6 molecules; 0.09 eV in the final-state part alone). In tests on a few insulators and semiconductors, a line moved by 0.03 eV on average and 0.16 at most with the holes twice as far apart, at the same coverage (21 holes, in PBEsol); by 0.03 eV on average and 0.10 at most with a thicker slab (9 holes, in PBEsol); by 0.01 eV on average and 0.08 at most with a finer k-mesh (15 holes, in PBEsol); by 0.03 eV on average and 0.13 at most with a cutoff of 600 eV and exact projectors (9 holes, in r²SCAN). Between our thin slabs of one compound, the distance of the substrate's own lines from each other varies by up to about 0.4 eV (0.7 in SrTiO₃). No shift of a surface species from a free molecule was checked against measurements, and such a one also has the error of the face's vacuum level. The lines are for this coverage, and include the field of the species in the other cells. In three PBEsol tests outside metals, a quarter of the coverage moved a line by 0.14 to 0.37 eV, or 14 to 27% of the species' change to the vacuum level. A line also depends on its structure: bonds 0.02 Å shorter moved one molecule's Hf 4f by 0.22 eV.", "substrate": {"about": "Its own lines are of a hole on one atom near the clean slab's middle, which is only 4 Å under its outermost atoms, moved by their initial-state shifts to the mean of that element's atoms there.", "binding_energy_eV": {"Al 2p3/2": {"r²SCAN": 77.52, "HSE06": 77.42, "PBEsol": 77.28}, "O 1s": {"r²SCAN": 534.24, "HSE06": 534.16, "PBEsol": 534.34}}, "standard_deviation_of_those_atoms'_levels_in_r²SCAN_eV": {"Al": 0.13, "O": 0.04}, "electronic_permittivity_in_the_slab's_middle_in_r²SCAN": 3.2, "change_of_the_vacuum_level_from_the_clean_face's_in_r²SCAN_eV": 1.38}, "lines": [{"line": "Mo 3d5/2", "atom": "Mo1", "which_is": "Mo in F3Mo, bonded to 3 F, and to 3 O of the surface", "atoms_like_it_with_itself": 1, "bond_lengths_ang": {"F": [1.87, 1.94, 1.95], "surface O": [1.82, 1.83, 1.86]}, "height_over_the_clean_face's_outermost_heavy_atom_ang": 1.0, "binding_energy_eV": {"r²SCAN": null, "HSE06": null, "PBEsol": null}}, {"line": "F 1s", "atom": "F2", "which_is": "F in F3Mo, bonded to Mo", "atoms_like_it_with_itself": 3, "bond_lengths_ang": {"Mo": [1.94]}, "hydrogen_bonds": ["accepted from O, 1.76 Å from the H"], "height_over_the_clean_face's_outermost_heavy_atom_ang": 2.1, "binding_energy_eV": {"r²SCAN": 688.21, "HSE06": 688.2, "PBEsol": 688.21}, "shifts": [{"from": "free MoF6's F bonded to Mo", "eV": {"r²SCAN": -4.94, "HSE06": -5.01, "PBEsol": -4.89}, "initial-state_part_in_r²SCAN_eV": -3.9, "final-state_part_in_r²SCAN_eV": -1.04}], "in_r²SCAN": {"bader_charge_without_and_with_the_hole_e": [-0.68, 0.01], "species'_gain_of_bader_electrons_with_the_hole": 0.4, "range_of_the_like_atoms'_initial-state_shifts_from_this_one_eV": [-0.05, 0.26], "correction_for_the_hole's_images_already_included_eV": 2.34}}, {"line": "O 1s", "atom": "O3", "which_is": "surface O bonded to 2 Al, and to Mo of the species", "atoms_like_it_with_itself": 3, "bond_lengths_ang": {"Al": [1.88, 2.05], "species Mo": [1.83]}, "height_over_the_clean_face's_outermost_heavy_atom_ang": 0.0, "binding_energy_eV": {"r²SCAN": 534.95, "HSE06": 534.98, "PBEsol": 534.99}, "shifts": [{"from": "the substrate's own line", "eV": {"r²SCAN": 0.71, "HSE06": 0.83, "PBEsol": 0.65}, "initial-state_part_in_r²SCAN_eV": 1.43, "final-state_part_in_r²SCAN_eV": -0.72}], "in_r²SCAN": {"bader_charge_without_and_with_the_hole_e": [-1.24, -0.8], "range_of_the_like_atoms'_initial-state_shifts_from_this_one_eV": [-0.35, 0.07], "correction_for_the_hole's_images_already_included_eV": 2.19}}], "agreement_of_the_functionals": {"shifts_whose_sign_they_agree_on": 2, "shifts_whose_sign_they_disagree_on": 0, "their_mean_span": "0.15 eV, or 5% of the shifts' mean size"}, "clean_face's_top_atoms'_binding_energies_in_r²SCAN_eV": ["O bonded to H and 2 Al, 0.0 Å deep: 535.89", "O bonded to 4 Al, 2.2 Å deep: 534.48"], "structure": {"about": "In Å, with z along the outward normal. The atoms with lines are numbered, and the rest of the species and the slab's nearest atoms follow.", "cell_ang": [[12.576, 0.0, 0.0], [-6.288, 10.891, 0.0], [0.0, 0.0, 19.0]], "atoms": ["Mo1 0.00 0.00 0.00", "F2 -1.52 0.41 1.13", "O3 1.44 -0.53 -0.99", "F 0.22 -1.60 1.10", "F 1.01 0.85 1.32", "H 0.62 -2.72 -0.14", "H -2.69 0.80 -0.13", "O -0.29 1.51 -0.98", "O -1.19 -1.01 -1.02", "Al 2.72 0.51 -1.90", "Al 1.77 -2.11 -2.26", "O 0.61 -3.04 -1.06", "H 2.83 -2.61 -0.13", "O 2.94 -0.94 -3.14", "O 1.29 0.98 -3.15", "O -2.94 0.95 -1.06", "O 3.15 -2.57 -1.03", "O 2.26 2.03 -1.05", "O 0.21 -1.65 -3.17", "O 4.22 0.10 -1.02", "H -3.69 -1.21 -0.14", "H 4.42 -0.84 -0.91", "H 0.89 3.68 -0.17", "H -1.69 -3.95 -0.15", "Al -0.93 -2.61 -1.92", "Al -1.83 2.08 -1.91", "Al -0.01 -0.01 -4.02", "Al 0.94 2.59 -2.27", "H 3.01 2.64 -0.95"]}, "run_times": ["the ground state of a slab in VASP, in PBEsol and then r²SCAN and then HSE06, with its answer to a field (155 atoms): 2,463 s on 16 vCPUs (AMD EPYC).", "a core hole of a slab in VASP, in PBEsol and then r²SCAN and then HSE06, 3 runs (155 atoms): 1,049 to 1,462 s each on 16 vCPUs (AMD EPYC, Intel Xeon)."]}